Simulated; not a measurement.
{"formula": "SrRu2O6", "space_group": "P-31m", "property": "magnetic ordering temperature, exchange couplings and magnons", "method": {"name": "r²SCAN linear response, with a classical Monte Carlo", "program": "The DFT code and UppASD 6.0.2"}, "notes": ["The spins are turned slightly, with all the electrons free to relax, and the energy is mapped on E = −Σ J e·e over pairs of unit vectors, so a positive J favours parallel spins.", "The magnons are from linear spin-wave theory without anisotropy.", "The Curie–Weiss temperature is much rougher than an ordering temperature, and can have the wrong sign where couplings compete.", "A coupling's neighbours are the number of such pairs that an atom of its first site has, on average.", "With the same couplings, quantum spins S would have mean-field and Curie–Weiss temperatures (S + 1)/S times as large as these classical ones.", "The remaining notes are on the crystal's structure and ground state.", "r²SCAN can choose the wrong magnetic order, or give one to a crystal that really has none."], "caution": "Some of these results are doubtful; see the notes after them.", "values": {"neel_temperature_K": 313, "mean_field_temperature_K": 761, "curie_weiss_temperature_K": -840, "model_keeps_the_order": true, "magnon_bandwidth_meV": 155, "fastest_magnon_speed_km_per_s": 55, "slowest_magnon_speed_km_per_s": 6.9, "mean_spins_with_what_they_induce_μB": {"Ru": 2.48}, "chief_couplings": [{"pair": "Ru–Ru", "distance_Å": 3.01, "neighbours": 3, "spins": "opposed", "J_meV": -64.3}, {"pair": "Ru–Ru", "distance_Å": 5.22, "neighbours": 6, "spins": "parallel", "J_meV": -1.6}, {"pair": "Ru–Ru", "distance_Å": 5.25, "neighbours": 2, "spins": "opposed", "J_meV": -0.48}, {"pair": "Ru–Ru", "distance_Å": 6.02, "neighbours": 3, "spins": "opposed", "J_meV": -3.8}]}, "measured": ["The measured magnetic order is antiferromagnetic, in a G-type pattern, at 40 K, by neutron diffraction, on a powder (Tian et al., arXiv:1504.03642, 2015).", "The measured Néel temperature is 565 K, by neutron diffraction and magnetisation, on a powder (Tian et al., arXiv:1504.03642, 2015).", "A real order can be non-collinear, or repeat over a longer distance than any of the few arrangements that are calculated.", "Measured: Néel temperature 560 K."], "structure": {"cell": {"a": 5.216, "c": 5.254}, "sites": [["Sr", "1a", 0, 0, 0], ["Ru", "2d", "1/3", "2/3", 0.5], ["O", "6k", 0.379, 0, 0.2998]], "relaxed_in": "r²SCAN", "starting_structure": "a calculated one from the Materials Project"}, "ground_state": {"method": "r²SCAN", "program": "dft", "energy_above_hull_meV_per_atom": 0, "magnetic_order": "antiferromagnetic"}, "notes_on_the_results": {"notes": ["In this calculation it is an insulator.", "All of one atom's couplings add up to: Ru +197 meV. In such a sum each counts as positive where it favours this order. The model fades them out between 7 and 14 Å, and each sum is of the faded ones, though the chief couplings are given whole. In the model, parallel spins lie 207 meV per spin above this order, with the structure held.", "In the model this order is stable against every small turn, so no spiral, canting or other order lies lower.", "In one direction its order has next to no stiffness, since its layers or chains are hardly coupled or since couplings cancel, and a lone layer or chain of such spins never quite orders. So the Monte Carlo's figure is only an estimate: the temperature at which the order spreads across the finite sample that was simulated, or across one of its layers. Whether and where the real crystal orders would depend on its anisotropy and on quantum fluctuations, which are left out.", "The response is on a k-mesh of 75 points, with a smearing of 0.05 eV.", "Moments on 4d and 5d elements, here Ru, often shrink when they're turned far, which this model leaves out.", "The remaining notes are on the crystal's structure and ground state.", "Without a U, the gap in r²SCAN of a compound with moments on an open d shell can be several times too narrow.", "The ground state leaves out spin–orbit coupling, which is strong on Ru, and can change or remove the moments, and with them the order and any gap."]}, "run_times": {"this_property": ["r²SCAN single point (18 atoms, 75 k-points, spin-polarised, light settings): 5 s on 4 vCPUs (AMD EPYC).", "r²SCAN single point with exchange couplings (18 atoms, 75 k-points, spin-polarised): 9.7 min on 16 vCPUs (Intel Xeon).", "UppASD, classical Heisenberg Monte Carlo temperature scan with the model's ground state and spin waves (4 spins and 374 couplings per cell, supercells of some thousands of spins): 6.2 min on 2 vCPUs (AMD EPYC).", "Together these used 2.8 vCPU-hours."]}}